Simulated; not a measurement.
{"subject": "A step of wet etching: the Si–Si bond of SiHF–Si on an edge of a ten-atom cage cut from silicon and capped with H, as on a (100) face, attacked in water by F⁻ with NH₄⁺, with 3 further water molecules", "context": "The cluster is a free molecule that stands for one site of silicon, with no lattice to hold it. The etchant is met in ammonium fluoride. Clusters and etchants are crossed systematically, so this needn't be a workable etch, and one step's rate isn't a film's etch rate.", "cluster_smiles": "F[SiH:1]1[SiH]2[SiH2][SiH]3[SiH2][SiH]([SiH2]2)[SiH2][SiH:2]1[SiH2]3", "etchant_smiles": "[F-:3].[NH4+]", "numbered_atoms": "1 is the centre, 2 leaves it, and 3 or an atom like it attacks. Protons on N, O, S and halogens are free to move, so the names are of the starting forms.", "total_charge": 0, "method": {"search": "A learned potential (OrbMol-v2), with a correction for the solvent that we fitted to DFT, searched at random for the complexes, intermediates and saddles, with protons passing directly or by way of the other molecules. It kept only paths on which the named etchant breaks the named bond, though a water may bind the centre too, and which leave the cluster's other bonds whole. So an attack by another of the molecules, on another bond or on a capping group may be faster. Most of that search ran on a quicker network that we taught to copy the potential, which then refined the lowest. All structures are closed shells, so no path by way of radicals, or of the solid's own electrons and holes, was searched.", "structures_and_vibrations": "B3LYP-D4 in PySCF, in a C-PCM continuum of water with SMD's radii (but at least 2 Å for metals), then converged the lowest candidates, followed each saddle downhill to both its ends by relaxations in short steps, and gave the vibrations, by differences of its forces. Its basis is def2-SVP on H to F, and def2-TZVP on heavier atoms without the main groups' f functions, with diffuse functions on N, chalcogens and halogens. Every structure, vibration and energy here is from DFT or beyond. ", "energies": "Final energies are single points by PySCF, in the def2-TZVPD basis with density fitting, in SMD's continuum of water at 25 °C, with SMD18's radii for Br and I and at least 2 Å for each metal. Elements past Kr have def2's scalar-relativistic core potentials, and there is no other relativity, no spin–orbit coupling and no counterpoise correction. The second continuum is C-PCM, with 1.2 times the van der Waals radii (1.32 Å for H, and at least 2.4 Å for metals) and no surface tensions. The values in a vacuum are on the same structures. There most ions with two or more negative charges don't bind their last electrons, which only the basis holds in. CCSD(T) is a composite estimate of its basis limit in a vacuum, with ωB97M-V's solvation energy added: Hartree–Fock in quadruple zeta, MP2's correlation extrapolated from triple and quadruple zeta (both by PySCF), and Psi4's DLPNO-CCSD(T) less its local MP2 in triple zeta, with its normal cut-offs, but for a tight one on pairs and looser ones on triples. The bases are jun-cc-pV(n+d)Z for H, B to F and Al to Cl, cc-pwCVnZ for the d block, and aug-cc-pwCVnZ less its highest diffuse shell for the heavier p block, with core potentials from Cu on. The d block's outer cores and the heavier p block's d shells are correlated, and other cores are frozen. On 14 small reactions of ours, the local approximation was 0.014 eV (0.6% of their mean size) from canonical CCSD(T) on average, and at most 0.04 eV (3%), and bound every complex a little too weakly.", "charges_and_bond_orders": "Charges, Wiberg's bond orders (both in intrinsic atomic orbitals) and frontier levels are ωB97M-V's in SMD. Atoms are numbered by their lines in that point's own structure, and angles are in degrees.", "free_energies": "A free energy adds to each method's energy the zero-point and thermal terms of a rigid rotor and harmonic oscillator, with Grimme's free-rotor entropy for soft modes, at 1 mol/L. Each state is the lowest arrangement that was found for it, with no symmetry number or entropy of conformers, so values are for one bond. Changes of conformer and of hydrogen bonds, the moves of protons away from an intermediate's centre or within the reactants' and products' complexes, and a metal's uptake of water are all taken to be fast.", "barriers_and_rates": "The barrier is the largest rise in free energy along the path, from the separate reactants, their complex, or any intermediate that is reached before that rise's top. B3LYP-D4, with estimated thermal terms, judges which minima off the path are so reached. But where such a minimum seemed deep enough to raise the barrier, and its way in lay within about 30 kJ/mol of that top, ωB97M-V at 25 °C settles it for all methods. Every method's barrier is along the path that is lowest by ωB97M-V, which needn't be its own lowest. Rates are Eyring's, with no tunnelling or recrossing. The continuum is that of pure water at 25 °C at every temperature, which is a rough stand-in for a hot or concentrated bath, and its own entropy is counted in the energy. Bringing molecules together costs a gas's entropy here, so a barrier from the separate reactants probably grows too fast with temperature, by roughly 15 kJ/mol in 100 K, and these rates give no reliable activation energy."}, "known_errors": "These calculations missed their check against measurements, in every method. On 31 measured rates of molecules in water, ωB97M-V's barriers are 13 kJ/mol (17%) off on average, which is over a hundredfold in rate. It orders 49 of 53 clearly different pairs of molecules' rates rightly, but its differences are about as far off as the measured ones are large. Against 19 etch rates of Si, Ge and their compounds, each taken as one site's barrier, it's 27 kJ/mol (30%) off, and orders only 16 of 21 clear pairs rightly, so it doesn't predict selectivities. Its 22 activation energies are 30 kJ/mol (51%) too low on average. No molecule tested an oxidation, fluoride's attack on Si, or any bond of Si or Ge but Si–O, and nothing tested HfO₂, ZrO₂, a low-k film or any III–V compound but AlN. For Si–Si and Si–H bonds, ωB97M-V's barriers are 4 kJ/mol (5%) off on average against five etch rates of silicon, in baths with no oxidant. In our own tests, three new searches in place of the one, with an earlier and less thorough way of following them up, moved 102 barriers by 4 kJ/mol (6%) on average, 13 of them by over 10, and by at most 26. Converging and vibrating the structures again in a triple-zeta basis on every atom moved 21 smaller cases' barriers by 1.2 kJ/mol (1.4%) on average, and by at most 4. The forces leave out the grid's response. Adding it, on a finer grid, moved 34 structures' free energies by 0.3 kJ/mol on average (0.4% of a typical barrier), and by at most 3.", "separate_reactants": {"about": "The zero of every level is the cluster alone at 1 mol/L, and the etchant together with its waters at 1 mol/L, each in the continuum. That leaves out the coming together of F⁻ and NH₄⁺ from a dilute bath, whose free energy is −6 kJ/mol by ωB97M-V at 1 mol/L, from three waters round each. The etchant's waters are arranged as in a further search, for forms with fewer hydrogen bonds, whose softer vibrations lower the free energy. ", "cluster": {"centre": "Si2", "centre's_charge": 0.78, "centre's_neighbours": [{"atoms": "Si2–Si10", "group": "SiH(Si)(Si), which leaves", "length_ang": 2.346, "bond_order": 0.96, "charge": -0.01}, {"atoms": "Si2–F1", "group": "F", "length_ang": 1.648, "bond_order": 0.6, "charge": -0.59, "hydrogen_bonds_accepted": 0, "angle_from_the_leaving_atom": 109}, {"atoms": "Si2–Si3", "group": "SiH(Si)(Si)", "length_ang": 2.346, "bond_order": 0.96, "charge": -0.01, "angle_from_the_leaving_atom": 111}, {"atoms": "Si2–H12", "group": "H", "length_ang": 1.487, "bond_order": 0.92, "charge": -0.13, "angle_from_the_leaving_atom": 111}], "highest_filled_eV": -9.369, "lowest_empty_eV": 0.244}, "etchant_with_its_waters": {"molecules": "F⁻ + NH₄⁺ + 3 H₂O", "highest_filled_eV": -11.274, "imaginary_modes_counted_as_real_per_cm": ["50i", "33i", "23i", "15i"]}}, "mechanism": "associative: the centre takes a new group, and the bond breaks afterwards", "lowest_path_found": [{"point": "the reactants' complex", "molecules": "Si₁₀H₁₅F + F⁻ + NH₄⁺ + 3 H₂O", "free_energy_at_25_C_kJ_per_mol": {"ωB97M-V": 18.5, "PBE0-D3(BJ)": 28.5, "r²SCAN-D4": 23.7, "LC-ωPBE-D3(BJ)": 23.8, "ωB97M-V in C-PCM": 19.7}, "energy_without_thermal_terms_by_ωB97M-V_kJ_per_mol": -55.3, "centre": "Si2", "centre's_charge": 0.77, "centre's_neighbours": [{"atoms": "Si2–Si10", "group": "SiH(Si)(Si), which leaves", "length_ang": 2.345, "bond_order": 0.96, "charge": 0.01}, {"atoms": "Si2–F1", "group": "F", "length_ang": 1.685, "bond_order": 0.53, "charge": -0.63, "hydrogen_bonds_accepted": 0, "angle_from_the_leaving_atom": 101}, {"atoms": "Si2–Si3", "group": "SiH(Si)(Si)", "length_ang": 2.346, "bond_order": 0.96, "charge": 0.01, "angle_from_the_leaving_atom": 112}, {"atoms": "Si2–H17", "group": "H", "length_ang": 1.478, "bond_order": 0.92, "charge": -0.13, "angle_from_the_leaving_atom": 119}]}, {"point": "held point 1", "what": "No lower saddle was found for this part, in which Si2–F12 forms. In its place this is the structure relaxed with Si2–F12 held apart, from which DFT falls to the bonded side when it's let go.", "force_left_on_that_bond_eV_per_ang": 0.12, "free_energy_at_25_C_kJ_per_mol": {"ωB97M-V": 40.1, "PBE0-D3(BJ)": 41.7, "r²SCAN-D4": 39.8, "LC-ωPBE-D3(BJ)": 42.0, "ωB97M-V in C-PCM": 41.7}, "energy_without_thermal_terms_by_ωB97M-V_kJ_per_mol": -33.7, "centre": "Si2", "centre's_charge": 0.78, "centre's_neighbours": [{"atoms": "Si2–Si10", "group": "SiH(Si)(Si), which leaves", "length_ang": 2.346, "bond_order": 0.96, "charge": -0.0}, {"atoms": "Si2–F1", "group": "F", "length_ang": 1.653, "bond_order": 0.59, "charge": -0.6, "hydrogen_bonds_accepted": 0, "angle_from_the_leaving_atom": 107}, {"atoms": "Si2–Si3", "group": "SiH(Si)(Si)", "length_ang": 2.346, "bond_order": 0.96, "charge": -0.01, "angle_from_the_leaving_atom": 111}, {"atoms": "Si2–F12", "group": "F", "length_ang": 3.676, "bond_order": 0, "charge": -0.67, "hydrogen_bonds_accepted": 3, "angle_from_the_leaving_atom": 80}, {"atoms": "Si2–H17", "group": "H", "length_ang": 1.483, "bond_order": 0.92, "charge": -0.13, "angle_from_the_leaving_atom": 114}]}, {"point": "intermediate 1", "what": "an adduct", "molecules": "Si₁₀H₁₅F₂⁻ + NH₄⁺ + 3 H₂O", "free_energy_at_25_C_kJ_per_mol": {"ωB97M-V": 13.1, "PBE0-D3(BJ)": 22.1, "r²SCAN-D4": 21.0, "LC-ωPBE-D3(BJ)": 20.8, "ωB97M-V in C-PCM": 12.4}, "energy_without_thermal_terms_by_ωB97M-V_kJ_per_mol": -69.1, "centre": "Si2", "centre's_charge": 0.83, "centre's_neighbours": [{"atoms": "Si2–Si10", "group": "SiH(Si)(Si), which leaves", "length_ang": 2.359, "bond_order": 0.94, "charge": -0.01}, {"atoms": "Si2–F1", "group": "F", "length_ang": 1.823, "bond_order": 0.38, "charge": -0.64, "hydrogen_bonds_accepted": 1, "angle_from_the_leaving_atom": 91}, {"atoms": "Si2–Si3", "group": "SiH(Si)(Si)", "length_ang": 2.355, "bond_order": 0.94, "charge": 0.01, "angle_from_the_leaving_atom": 112}, {"atoms": "Si2–F12", "group": "F", "length_ang": 1.821, "bond_order": 0.38, "charge": -0.64, "hydrogen_bonds_accepted": 1, "angle_from_the_leaving_atom": 91}, {"atoms": "Si2–H17", "group": "H", "length_ang": 1.486, "bond_order": 0.91, "charge": -0.16, "angle_from_the_leaving_atom": 124}]}, {"point": "held point 2", "what": "No lower saddle was found for this part, in which Si2–Si10 breaks. In its place this is the structure relaxed with Si2–Si10 held apart, from which DFT falls to the bonded side when it's let go.", "force_left_on_that_bond_eV_per_ang": 0.14, "free_energy_at_25_C_kJ_per_mol": {"ωB97M-V": 57.1, "PBE0-D3(BJ)": 66.8, "r²SCAN-D4": 63.8, "LC-ωPBE-D3(BJ)": 84.3, "ωB97M-V in C-PCM": 54.7}, "energy_without_thermal_terms_by_ωB97M-V_kJ_per_mol": -12.4, "note": "By ωB97M-V, with the thermal terms, it lies under a neighbouring minimum, and so is no barrier from that side.", "centre": "Si2", "centre's_charge": 1.32, "centre's_neighbours": [{"atoms": "Si2–Si10", "group": "SiH(Si)(Si), which leaves", "length_ang": 3.815, "bond_order": 0.07, "charge": -0.46}, {"atoms": "Si2–F1", "group": "F", "length_ang": 1.633, "bond_order": 0.61, "charge": -0.59, "hydrogen_bonds_accepted": 0, "angle_from_the_leaving_atom": 168}, {"atoms": "Si2–Si3", "group": "SiH(Si)(Si)", "length_ang": 2.341, "bond_order": 0.94, "charge": -0.04, "angle_from_the_leaving_atom": 82}, {"atoms": "Si2–F12", "group": "F", "length_ang": 1.624, "bond_order": 0.62, "charge": -0.58, "hydrogen_bonds_accepted": 0, "angle_from_the_leaving_atom": 83}, {"atoms": "Si2–H17", "group": "H", "length_ang": 1.472, "bond_order": 0.88, "charge": -0.18, "angle_from_the_leaving_atom": 63}]}, {"point": "intermediate 2", "what": "an intermediate with the bond broken and a new group on the centre", "molecules": "Si₁₀H₁₅F₂⁻ + NH₄⁺ + 3 H₂O", "free_energy_at_25_C_kJ_per_mol": {"ωB97M-V": 58.4, "PBE0-D3(BJ)": 67.9, "r²SCAN-D4": 64.2, "LC-ωPBE-D3(BJ)": 89.8, "ωB97M-V in C-PCM": 57.2}, "energy_without_thermal_terms_by_ωB97M-V_kJ_per_mol": -16.8, "centre": "Si2", "centre's_charge": 1.33, "centre's_neighbours": [{"atoms": "Si2–Si10", "group": "SiH(Si)(Si), which leaves", "length_ang": 4.586, "bond_order": 0, "charge": -0.38}, {"atoms": "Si2–F1", "group": "F", "length_ang": 1.624, "bond_order": 0.63, "charge": -0.58, "hydrogen_bonds_accepted": 0, "angle_from_the_leaving_atom": 117}, {"atoms": "Si2–Si3", "group": "SiH(Si)(Si)", "length_ang": 2.343, "bond_order": 0.94, "charge": -0.04, "angle_from_the_leaving_atom": 100}, {"atoms": "Si2–F12", "group": "F", "length_ang": 1.624, "bond_order": 0.63, "charge": -0.58, "hydrogen_bonds_accepted": 0, "angle_from_the_leaving_atom": 118}, {"atoms": "Si2–H17", "group": "H", "length_ang": 1.47, "bond_order": 0.87, "charge": -0.18, "angle_from_the_leaving_atom": 22}]}, {"point": "saddle 1", "what": "Between the two ends of its descents, Si2–O15 forms.", "unstable_mode_per_cm": "51i", "that_mode_mostly_changes": ["Si2–O15"], "free_energy_at_25_C_kJ_per_mol": {"ωB97M-V": 60.2, "PBE0-D3(BJ)": 74.7, "r²SCAN-D4": 69.9, "LC-ωPBE-D3(BJ)": 92.7, "ωB97M-V in C-PCM": 54.2}, "energy_without_thermal_terms_by_ωB97M-V_kJ_per_mol": -17.2, "note": "By ωB97M-V, with the thermal terms, it lies under a neighbouring minimum, and so is no barrier from that side.", "centre": "Si2", "centre's_charge": 1.34, "centre's_neighbours": [{"atoms": "Si2–Si10", "group": "SiH(Si)(Si), which leaves", "length_ang": 5.182, "bond_order": 0, "charge": -0.42}, {"atoms": "Si2–F1", "group": "F", "length_ang": 1.632, "bond_order": 0.61, "charge": -0.59, "hydrogen_bonds_accepted": 0, "angle_from_the_leaving_atom": 104}, {"atoms": "Si2–Si3", "group": "SiH(Si)(Si)", "length_ang": 2.341, "bond_order": 0.94, "charge": -0.04, "angle_from_the_leaving_atom": 59}, {"atoms": "Si2–F12", "group": "F", "length_ang": 1.663, "bond_order": 0.56, "charge": -0.62, "hydrogen_bonds_accepted": 0, "angle_from_the_leaving_atom": 156}, {"atoms": "Si2–O15", "group": "OH₂", "length_ang": 2.364, "bond_order": 0.19, "charge": -0.73, "hydrogen_bonds_accepted": 1, "angle_from_the_leaving_atom": 29}, {"atoms": "Si2–H17", "group": "H", "length_ang": 1.472, "bond_order": 0.88, "charge": -0.19, "angle_from_the_leaving_atom": 84}], "other_imaginary_modes_counted_as_real_per_cm": ["2i"]}, {"point": "intermediate 3", "what": "an intermediate with the bond broken and a new group on the centre", "molecules": "Si₁₀H₁₇OF₂⁻ + NH₄⁺ + 2 H₂O", "free_energy_at_25_C_kJ_per_mol": {"ωB97M-V": 60.4, "PBE0-D3(BJ)": 71.6, "r²SCAN-D4": 65.1, "LC-ωPBE-D3(BJ)": 89.6, "ωB97M-V in C-PCM": 54.8}, "energy_without_thermal_terms_by_ωB97M-V_kJ_per_mol": -18.5, "centre": "Si2", "centre's_charge": 1.32, "centre's_neighbours": [{"atoms": "Si2–Si10", "group": "SiH(Si)(Si), which leaves", "length_ang": 4.89, "bond_order": 0, "charge": -0.43}, {"atoms": "Si2–F1", "group": "F", "length_ang": 1.657, "bond_order": 0.57, "charge": -0.58, "hydrogen_bonds_accepted": 1, "angle_from_the_leaving_atom": 77}, {"atoms": "Si2–Si3", "group": "SiH(Si)(Si)", "length_ang": 2.347, "bond_order": 0.92, "charge": -0.04, "angle_from_the_leaving_atom": 69}, {"atoms": "Si2–F12", "group": "F", "length_ang": 1.695, "bond_order": 0.51, "charge": -0.64, "hydrogen_bonds_accepted": 0, "angle_from_the_leaving_atom": 152}, {"atoms": "Si2–O15", "group": "OH₂", "length_ang": 2.026, "bond_order": 0.34, "charge": -0.71, "hydrogen_bonds_accepted": 0, "angle_from_the_leaving_atom": 31}, {"atoms": "Si2–H17", "group": "H", "length_ang": 1.475, "bond_order": 0.87, "charge": -0.2, "angle_from_the_leaving_atom": 113}]}, {"point": "saddle 2", "what": "Between the two ends of its descents, H38 moves from O15 to Si10.", "unstable_mode_per_cm": "900i", "that_mode_mostly_changes": ["O15–H38", "Si10–H38"], "free_energy_at_25_C_kJ_per_mol": {"ωB97M-V": 65.4, "PBE0-D3(BJ)": 73.0, "r²SCAN-D4": 60.0, "LC-ωPBE-D3(BJ)": 87.9, "ωB97M-V in C-PCM": 60.2}, "energy_without_thermal_terms_by_ωB97M-V_kJ_per_mol": -3.0, "centre": "Si2", "centre's_charge": 1.33, "centre's_neighbours": [{"atoms": "Si2–Si10", "group": "SiH(Si)(Si), which leaves", "length_ang": 4.365, "bond_order": 0, "charge": -0.22}, {"atoms": "Si2–F1", "group": "F", "length_ang": 1.677, "bond_order": 0.55, "charge": -0.59, "hydrogen_bonds_accepted": 1, "angle_from_the_leaving_atom": 72}, {"atoms": "Si2–Si3", "group": "SiH(Si)(Si)", "length_ang": 2.359, "bond_order": 0.9, "charge": -0.05, "angle_from_the_leaving_atom": 75}, {"atoms": "Si2–F12", "group": "F", "length_ang": 1.738, "bond_order": 0.46, "charge": -0.67, "hydrogen_bonds_accepted": 0, "angle_from_the_leaving_atom": 143}, {"atoms": "Si2–O15", "group": "OH₂", "length_ang": 1.831, "bond_order": 0.49, "charge": -0.8, "hydrogen_bonds_accepted": 0, "angle_from_the_leaving_atom": 37}, {"atoms": "Si2–H17", "group": "H", "length_ang": 1.484, "bond_order": 0.86, "charge": -0.21, "angle_from_the_leaving_atom": 126}], "other_changing_bonds": [{"atoms": "Si10–H38", "length_ang": 1.857, "bond_order": 0.53}, {"atoms": "O15–H38", "length_ang": 1.248, "bond_order": 0.39}]}, {"point": "the products' complex", "molecules": "Si₁₀H₁₇OF₂⁻ + NH₄⁺ + 2 H₂O", "free_energy_at_25_C_kJ_per_mol": {"ωB97M-V": -71.4, "PBE0-D3(BJ)": -44.1, "r²SCAN-D4": -59.4, "LC-ωPBE-D3(BJ)": -51.9, "ωB97M-V in C-PCM": -75.3}, "energy_without_thermal_terms_by_ωB97M-V_kJ_per_mol": -146.4, "centre": "Si2", "centre's_charge": 1.35, "centre's_neighbours": [{"atoms": "Si2–Si10", "group": "SiH₂(Si)(Si), which leaves", "length_ang": 7.146, "bond_order": 0, "charge": 0.2}, {"atoms": "Si2–F1", "group": "F", "length_ang": 1.779, "bond_order": 0.42, "charge": -0.64, "hydrogen_bonds_accepted": 1}, {"atoms": "Si2–Si3", "group": "SiH(Si)(Si)", "length_ang": 2.36, "bond_order": 0.88, "charge": -0.05}, {"atoms": "Si2–F12", "group": "F", "length_ang": 1.748, "bond_order": 0.45, "charge": -0.67, "hydrogen_bonds_accepted": 0}, {"atoms": "Si2–O15", "group": "OH", "length_ang": 1.698, "bond_order": 0.67, "charge": -0.87, "hydrogen_bonds_accepted": 1}, {"atoms": "Si2–H17", "group": "H", "length_ang": 1.486, "bond_order": 0.86, "charge": -0.22}]}], "barrier": {"at_25_C_kJ_per_mol": {"ωB97M-V": 65.4, "PBE0-D3(BJ)": 74.7, "r²SCAN-D4": 69.9, "LC-ωPBE-D3(BJ)": 92.7, "ωB97M-V in C-PCM": 60.2}, "range_over_the_methods_kJ_per_mol": 32.5, "that_range_as_percent_of_ωB97M-V's_barrier": 50, "by_ωB97M-V_it_runs": "from the separate reactants to saddle 2", "its_parts_by_ωB97M-V_kJ_per_mol": {"energy_in_a_vacuum": -6.1, "the_continuum": 3.1, "zero_point_energy": 1.3, "thermal_enthalpy": -5.2, "minus_T_times_entropy": 72.3}}, "rates": [{"celsius": 25, "barrier_by_ωB97M-V_kJ_per_mol": 65.4, "log10_of_the_rate_per_second_with_1_mol_per_L_of_etchant_with_its_parts_together": {"ωB97M-V": 1.3, "PBE0-D3(BJ)": -0.3, "r²SCAN-D4": 0.5, "LC-ωPBE-D3(BJ)": -3.5, "ωB97M-V in C-PCM": 2.2}}, {"celsius": 80, "barrier_by_ωB97M-V_kJ_per_mol": 78.1, "log10_of_the_rate_per_second_with_1_mol_per_L_of_etchant_with_its_parts_together": {"ωB97M-V": 1.3, "PBE0-D3(BJ)": 0.0, "r²SCAN-D4": 0.7, "LC-ωPBE-D3(BJ)": -2.6, "ωB97M-V in C-PCM": 2.1}}], "another_path": {"mechanism": "associative: the centre takes a new group, and the bond breaks afterwards", "points": ["the reactants' complex", "held point 1", "intermediate 1", "held point 2", "intermediate 2", {"point": "saddle 3", "what": "Between the two ends of its descents, Si2–O15 forms and H39 moves from O15 to Si10.", "unstable_mode_per_cm": "609i", "that_mode_mostly_changes": ["O15–H39", "Si10–H39"], "free_energy_at_25_C_kJ_per_mol": {"ωB97M-V": 72.2, "PBE0-D3(BJ)": 79.4, "r²SCAN-D4": 67.2, "LC-ωPBE-D3(BJ)": 94.7, "ωB97M-V in C-PCM": 65.6}, "energy_without_thermal_terms_by_ωB97M-V_kJ_per_mol": 6.8, "centre": "Si2", "centre's_charge": 1.31, "centre's_neighbours": [{"atoms": "Si2–Si10", "group": "SiH(Si)(Si), which leaves", "length_ang": 4.262, "bond_order": 0, "charge": -0.27}, {"atoms": "Si2–F1", "group": "F", "length_ang": 1.706, "bond_order": 0.5, "charge": -0.65, "hydrogen_bonds_accepted": 0, "angle_from_the_leaving_atom": 142}, {"atoms": "Si2–Si3", "group": "SiH(Si)(Si)", "length_ang": 2.352, "bond_order": 0.92, "charge": -0.04, "angle_from_the_leaving_atom": 79}, {"atoms": "Si2–F12", "group": "F", "length_ang": 1.662, "bond_order": 0.58, "charge": -0.58, "hydrogen_bonds_accepted": 1, "angle_from_the_leaving_atom": 126}, {"atoms": "Si2–O15", "group": "OH₂", "length_ang": 1.959, "bond_order": 0.37, "charge": -0.73, "hydrogen_bonds_accepted": 1, "angle_from_the_leaving_atom": 42}, {"atoms": "Si2–H17", "group": "H", "length_ang": 1.476, "bond_order": 0.86, "charge": -0.21, "angle_from_the_leaving_atom": 64}], "other_changing_bonds": [{"atoms": "Si10–H39", "length_ang": 1.917, "bond_order": 0.44}, {"atoms": "O15–H39", "length_ang": 1.168, "bond_order": 0.46}]}, "the products' complex"], "barrier_at_25_C_kJ_per_mol": {"ωB97M-V": 72.2, "PBE0-D3(BJ)": 79.4, "r²SCAN-D4": 67.2, "LC-ωPBE-D3(BJ)": 94.7, "ωB97M-V in C-PCM": 65.6}}, "net_reaction": {"about": "That bond's reaction with the neutral reagent, between separate molecules in the continuum with no explicit water, each at 1 mol/L but for water, which is pure. Against eight measured equilibria, ωB97M-V's net reactions are 28 kJ/mol (109%) too favourable for the four in which HF replaces a borate's OH, and 6 (47%) off on average for the rest. Against the NBS tables (Wagman et al., J. Phys. Chem. Ref. Data 11, Suppl. 2, 1982), ωB97M-V in SMD hydrates a lone HF 14 kJ/mol (43%) too weakly, and a water 4 kJ/mol (16%) too strongly, which by itself makes the side with HF too high.", "smiles": "F + F[SiH]1[SiH]2[SiH2][SiH]3[SiH2][SiH]([SiH2]2)[SiH2][SiH]1[SiH2]3 >> F[SiH](F)[SiH]1[SiH2][SiH]2[SiH2][SiH2][SiH2][SiH]([SiH2]2)[SiH2]1", "free_energy_at_25_C_kJ_per_mol": {"ωB97M-V": -91.9, "PBE0-D3(BJ)": -68.1, "r²SCAN-D4": -86.3, "LC-ωPBE-D3(BJ)": -74.9, "CCSD(T)": -82.5, "ωB97M-V in C-PCM": -90.4}, "energy_without_thermal_terms_by_ωB97M-V_kJ_per_mol": -123.2}, "other_saddles_or_held_points": {"about": "These are the structures' own B3LYP-D4 energies, with no thermal terms, above the reactants' complex. None is on the paths above.", "list": [{"between": ["intermediate 3", "intermediate 1"], "is_a_saddle": true, "energy_kJ_per_mol": 67.1, "changing_bonds_ang": ["Si–O 2.91"]}]}, "starts_in_the_search": 9132, "series": ["A bond on an edge of a ten-atom cage cut from silicon and capped with H, as on a (100) face, in which what changes is the centre's groups", "SiHF–Si on an edge of a ten-atom cage cut from silicon and capped with H, as on a (100) face with each etchant"], "run_times": ["search by a learned potential (OrbMol-v2) plus a model of solvation (41 atoms): 1,138 s on 32 vCPUs (Intel Xeon).", "convergence of saddles, with the descents to their ends, by B3LYP-D4 in C-PCM water, in PySCF, 7 runs (41 atoms): 1,564 to 5,242 s each on 32 vCPUs (AMD EPYC, Intel Xeon).", "relaxation of the lowest candidates by B3LYP-D4 in C-PCM water, in PySCF, 6 runs (41 atoms): 136 to 2,394 s each on 32 vCPUs (AMD EPYC, Intel Xeon).", "vibrations by B3LYP-D4 in C-PCM water, in PySCF, 32 runs (26 to 41 atoms): 831 to 2,114 s each on 32 vCPUs (AMD EPYC, Intel Xeon).", "def2-TZVPD single points in PySCF, in four functionals in SMD water, and in ωB97M-V also in C-PCM and a vacuum, 12 runs (41 atoms): 888 to 1,635 s each on 16 vCPUs (AMD EPYC, Intel Xeon).", "search by a learned potential (OrbMol-v2) plus a model of solvation, 3 runs (15 to 28 atoms): 46 to 397 s each on 16 vCPUs (AMD EPYC, Intel Xeon).", "relaxation of the lowest candidates by B3LYP-D4 in C-PCM water, in PySCF, 2 runs (26 to 28 atoms): 101 to 802 s each on 16 vCPUs (Intel Xeon).", "relaxation of the lowest candidates by B3LYP-D4 in C-PCM water, in PySCF, 2 runs (2 to 15 atoms): 12 to 152 s each on 4 vCPUs (AMD EPYC).", "vibrations by B3LYP-D4 in C-PCM water, in PySCF, 2 runs (2 to 15 atoms): 7 to 250 s each on 4 vCPUs (AMD EPYC).", "search by a learned potential (OrbMol-v2) plus a model of solvation (2 atoms): 11 s on 4 vCPUs (AMD EPYC).", "def2-TZVPD single points in PySCF, in four functionals in SMD water, and in ωB97M-V also in C-PCM and a vacuum, 2 runs (26 to 28 atoms): 558 to 656 s each on 8 vCPUs (AMD EPYC).", "def2-TZVPD single points in PySCF, in four functionals in SMD water, and in ωB97M-V also in C-PCM and a vacuum, 2 runs (2 to 15 atoms): 11 to 102 s each on 4 vCPUs (AMD EPYC)."]}